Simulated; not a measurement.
{"formula": "C10H22Br2N2", "space_group": "C2/c", "property": "effective masses", "method": {"name": "r²SCAN+rVV10 without spin–orbit coupling or phonons, as the bare bands' conductivity masses, averaged over each edge's carriers at 300 K", "program": "The DFT code and BoltzTraP2 26.3.1"}, "notes": ["A carrier's mass is the harmonic mean over directions.", "The distance to the next band is the least at one k-point, among the states within 0.1 eV of the edge.", "Coordinates of k are in the reciprocal axes of the conventional cell.", "The remaining notes are on the crystal's structure and ground state.", "In a crystal of molecules, the gap in r²SCAN+rVV10 was typically 35 to 45% narrower than by G₀W₀ in our tests."], "caution": "Some of these results are doubtful; see the notes after them.", "structure": {"cell": {"a": 11.428, "b": 10.609, "c": 11.473, "beta": 108.9}, "sites": [["C", "8f", 0.0114, 0.2286, 0.3196], ["C", "8f", 0.0362, 0.301, 0.953], ["C", "8f", 0.0658, 0.3487, 0.3883], ["C", "8f", 0.0852, 0.3338, 0.5256], ["C", "8f", 0.0941, 0.1849, 0.0256], ["H", "8f", 0.0022, 0.427, 0.3507], ["H", "8f", 0.0213, 0.2809, 0.8559], ["H", "8f", 0.0356, 0.1022, 0.9933], ["H", "8f", 0.0709, 0.1477, 0.3593], ["H", "8f", 0.101, 0.38, 0.9806], ["H", "8f", 0.125, 0.4198, 0.5751], ["H", "8f", 0.1519, 0.258, 0.5636], ["H", "8f", 0.1527, 0.3711, 0.3719], ["H", "8f", 0.1458, 0.1178, 0.2046], ["H", "8f", 0.1719, 0.2744, 0.1937], ["H", "8f", 0.1855, 0.1641, 0.0201], ["N", "8f", 0.1086, 0.2014, 0.1592], ["Br", "8f", 0.1843, 0.0764, 0.7671]], "relaxed_in": "r²SCAN+rVV10", "starting_structure": "a measured one from the Crystallography Open Database"}, "values": {"electron_mass_mₑ": 1.5, "electron_masses_by_direction_mₑ": {"at 14° from [101]": 1.2, "at 14° from [10−1]": 1.4, "along b": 1.9}, "electron_density_of_states_mass_mₑ": 1.4, "effective_density_of_conduction_states_at_300_K_per_cm3": 4.2e+19, "conduction_bottom_at": "Γ", "distance_to_the_next_conduction_band_eV": 0.34, "hole_mass_mₑ": 13, "hole_masses_by_direction_mₑ": {"at 6° from the normal to the bc plane": 6.2, "along b": 18, "at 6° from c": 48}, "hole_density_of_states_mass_mₑ": 12, "effective_density_of_valence_states_at_300_K_per_cm3": 1e+21, "valence_top_at": "zone-boundary point k = (1, 0, 0)", "distance_to_the_next_valence_band_eV": 0.0}, "ground_state": {"method": "r²SCAN+rVV10", "program": "dft", "energy_above_hull_meV_per_atom": 85, "magnetic_order": "none"}, "notes_on_the_results": {"notes": ["The remaining notes are on the crystal's structure and ground state.", "Its volume ends 6% smaller than in the measured structure from which it began. The calculation leaves out thermal and zero-point expansion."], "on_the_method": {"known_error": "We have no test on crystals of molecules or on bands as narrow as its holes', whose masses depend strongly on the functional, and whose real carriers often hop as small polarons."}}, "run_times": {"this_property": ["r²SCAN+rVV10 single point with band energies, 6 runs (72 atoms, 16 k-points): from 6 s (bands at 1 k-point) to 2.1 min (bands at 320 k-points) on 16 vCPUs, summing to 4.4 min.", "BoltzTraP2, band interpolation and Boltzmann transport (72 atoms, 11 bands, 252 irreducible k-points): 5 s on 4 vCPUs (AMD EPYC).", "Together these used 71 vCPU-minutes."]}}